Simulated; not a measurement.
{"formula": "FeRhI6", "space_group": "P-31m", "property": "altermagnetism and spin splitting", "method": {"name": "r²SCAN+U+rVV10 (U = 2.5 eV on Fe)", "program": "dft", "known_error": "Its classing of a given order agreed with a second analysis for all 137 antiferromagnets in our tests, so it is as sure as the calculated order and structure."}, "notes": ["In the calculated order, spins are opposed in all of the Fe–Fe pairs at 6.61 Å and in none at 6.97 Å. The real crystal's pattern can be another.", "The values leave out spin–orbit coupling.", "The remaining notes are on the crystal's structure and ground state.", "In our tests on five chlorides and bromides, the gap in r²SCAN with a U was up to 1.5 eV too narrow.", "With spin–orbit coupling a gap in r²SCAN+U+rVV10 is usually too narrow, so it needn't be nearer the real one than the gap without.", "r²SCAN+U+rVV10 can choose the wrong magnetic order, or give one to a crystal that really has none."], "caution": "The crystal's structure or ground state is in some doubt; see the notes after the results.", "structure": {"cell": {"a": 6.969, "c": 6.61}, "sites": [["Fe", "1a", 0, 0, 0], ["Rh", "1b", 0, 0, 0.5], ["I", "6k", 0.3111, 0, 0.2599]], "relaxed_in": "r²SCAN+U+rVV10 (U = 2.5 eV on Fe)", "starting_structure": "a calculated one from the Alexandria database"}, "values": {"is_altermagnet": false, "largest_spin_moment_within_a_sphere_μB": 3.84}, "ground_state": {"method": "r²SCAN+U+rVV10", "program": "dft", "energy_above_hull_meV_per_atom": 70, "magnetic_order": "antiferromagnetic"}, "notes_on_the_results": {"notes": ["It isn't an altermagnet, since a translation takes one spin's atoms to the other's, which makes the two spins' bands the same at every k-point. None of the orders that were searched is one.", "The remaining notes are on the crystal's structure and ground state.", "The crystal's relaxation began in space group C2/m with 8 atoms in the primitive cell, and ended within 0.03 Å of the higher symmetry of space group P-31m.", "The ground state's band edges weren't searched for again with spin–orbit coupling, so its gap with that may be too wide."]}}